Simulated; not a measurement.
{"formula": "CuCN2", "space_group": "Cmcm", "property": "electric field gradients and quadrupole couplings", "method": {"name": "r²SCAN", "program": "dft", "known_error": "In our tests on 74 crystals, none a known magnet or with a U, 83 quadrupole couplings lay typically 10% from the measured ones, but small ones can be far off, and in four salts with nearly degenerate d orbitals Fe's Mössbauer splittings were mostly 1.6 to 3 times too large."}, "notes": ["The gradients are for atoms at rest. Vzz is the tensor's principal value of largest size. A coupling is the size of eQVzz/h, for the isotope's tabulated quadrupole moment Q (Stone, IAEA, INDC(NDS)-0833, 2021).", "The gradients are those of the magnetic state, whose order, uneven filling of the orbitals or slight distortion can give a site a gradient or an asymmetry that the structure's symmetry forbids. Where it makes a site's atoms differ, the largest is given. An NQR line leaves out the hyperfine field of that order, which would split it.", "The remaining notes are on the crystal's structure and ground state.", "A non-collinear magnetic order, of which none was calculated, may be lower.", "r²SCAN can choose the wrong magnetic order, or give one to a crystal that really has none."], "caution": "The crystal's structure or ground state is in some doubt; see the notes after the results.", "values": {"sites": {"Cu": {"Vzz_1e21_V_per_m2": -8.76, "asymmetry": 0.12, "Vzz_axis": "at 83° to its shortest bond (to N)", "isotope": "63Cu", "quadrupole_coupling_size_MHz": 46.6, "highest_NQR_line_MHz": 23.3}, "C": {"Vzz_1e21_V_per_m2": -3.76, "asymmetry": 0.25}, "N": {"Vzz_1e21_V_per_m2": -2.6, "asymmetry": 0.05, "isotope": "14N", "quadrupole_coupling_size_MHz": 1.28, "highest_NQR_line_MHz": 0.98}}}, "structure": {"cell": {"a": 2.971, "b": 6.276, "c": 9.409}, "sites": [["Cu", "4a", 0, 0, 0], ["C", "4c", 0, 0.3942, 0.25], ["N", "8f", 0, 0.3868, 0.1198]], "relaxed_in": "r²SCAN", "starting_structure": "a measured one from the Crystallography Open Database"}, "ground_state": {"method": "r²SCAN", "program": "dft", "energy_above_hull_meV_per_atom": 303, "magnetic_order": "antiferromagnetic"}, "notes_on_the_results": {"notes": ["Among the atoms of Cu, Vzz lies along 2 different directions.", "By Löwdin's projections, Cu's d orbitals hold 9.39 electrons, and dxy + dx²−y² − (dxz + dyz)/2 − dz² is −0.49, with z along the axis of Vzz. These counts move charge from anions to cations, so they compare only between sites with like neighbours, and to about 0.03 electron. A positive imbalance makes Vzz more positive, but uneven p orbitals, which aren't counted, often outweigh it.", "The remaining notes are on the crystal's structure and ground state.", "Without a U, the gap in r²SCAN of a compound with moments on an open d shell can be several times too narrow."]}, "run_times": {"this_property": ["r²SCAN single point with electric field gradients (16 atoms, 216 k-points, spin-polarised): 13 s on 16 vCPUs (AMD EPYC).", "r²SCAN single point (16 atoms, 216 k-points, spin-polarised): 14 s on 16 vCPUs (AMD EPYC).", "Together these used 7.2 vCPU-minutes."]}}